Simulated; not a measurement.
{"formula": "Ac(BH4)3", "space_group": "Fm-3c", "property": "band gap", "method": {"name": "HSE06, without phonons or spin–orbit coupling, but for the values that name the coupling", "program": "dft"}, "notes": ["The change that spin–orbit coupling makes to the gap is from HSE06 made self-consistent with it."], "structure": {"cell": {"a": 12.069}, "sites": [["Ac", "8b", 0, 0, 0], ["B", "24c", 0.25, 0, 0], ["H", "96i", 0, 0.0846, 0.1941]], "relaxed_in": "r²SCAN", "starting_structure": "a guess, made by putting other elements into another crystal's structure, and relaxing or resizing it with learned potentials"}, "values": {"band_gap_eV": 6.55, "gap_type": "direct", "valence_top_at": "Γ", "conduction_bottom_at": "Γ", "least_direct_gap_eV": 6.55, "band_gap_with_spin_orbit_eV": 6.36, "least_direct_gap_with_spin_orbit_eV": 6.36}, "ground_state": {"method": "r²SCAN", "program": "dft", "energy_above_hull_meV_per_atom": 0, "band_gap_eV": 5.8, "band_gap_with_spin_orbit_eV": 5.61, "magnetic_order": "none"}, "notes_on_the_results": {"on_the_method": {"known_error": "In our tests on 19 crystals other than halides to which it gave over 6 eV, HSE06 missed the measured gap, mostly an edge of absorption, by 0.65 eV on average, and was usually too narrow."}}, "run_times": {"this_property": ["HSE06 single point with band energies (32 atoms, 16 k-points, bands at 2 k-points): 16 s on 16 vCPUs (Intel Xeon).", "HSE06 single point (32 atoms, 2×2×2 k-mesh): 11 s on 16 vCPUs (Intel Xeon).", "HSE06+SOC single point (32 atoms, 2×2×2 k-mesh): 91 s on 32 vCPUs (Intel Xeon).", "Together these used 56 vCPU-minutes."]}}